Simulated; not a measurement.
{"formula": "BaB2TeO6", "space_group": "R-3", "property": "band gap", "method": {"name": "HSE06, without phonons or spin–orbit coupling, but for the values that name the coupling", "program": "dft", "known_error": "In our tests on 150 semiconductors to which it gave 1 to 4 eV, HSE06 missed the measured gap by 0.3 eV on average, and was up to about 1 eV too narrow in ionic ones."}, "notes": ["The change that spin–orbit coupling makes to the gap is from HSE06 made self-consistent with it.", "In our tests on 16 gaps under 4 eV, HSE06 with the coupling was 0.2 eV narrower than measured on average, and it can be 1 eV narrower in an ionic crystal.", "Coordinates of k are in the reciprocal axes of the conventional cell."], "structure": {"cell": {"a": 5.14, "c": 18.147}, "sites": [["Ba", "3a", 0, 0, 0], ["B", "6c", 0, 0, 0.2358], ["Te", "3b", 0, 0, 0.5], ["O", "18f", 0.0423, 0.43, 0.9056]], "relaxed_in": "r²SCAN", "starting_structure": "a calculated one from the Open Quantum Materials Database"}, "values": {"band_gap_eV": 3.83, "gap_type": "direct", "valence_top_at": "zone-boundary point k = (0.5, 0, 0.5)", "conduction_bottom_at": "zone-boundary point k = (0.5, 0, 0.5)", "least_direct_gap_eV": 3.83, "band_gap_with_spin_orbit_eV": 3.73, "least_direct_gap_with_spin_orbit_eV": 3.73}, "ground_state": {"method": "r²SCAN", "program": "dft", "energy_above_hull_meV_per_atom": 136, "band_gap_eV": 3.1, "band_gap_with_spin_orbit_eV": 3.01, "magnetic_order": "none"}, "run_times": {"this_property": ["HSE06 single point with band energies, 2 runs (10 atoms): 8 s (25 k-points, bands at 1 k-point) and 9 s (49 k-points, bands at 3 k-points) on 16 vCPUs (AMD EPYC).", "HSE06+SOC single point with band energies (10 atoms, 25 k-points, bands at 1 k-point): 25 s on 16 vCPUs (AMD EPYC).", "Together these used 11 vCPU-minutes."]}}